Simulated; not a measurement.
{"material": "amorphous Ta₂₆Si₁₁Nb₁₀Te₅₃ oxide", "family": "optical oxide films and glasses", "design": {"base": "Te", "second": "Si", "second_percent": 11, "third": "Nb", "third_percent": 10, "fourth": "Ta", "fourth_percent": 26}, "nominal_atomic_percent": {"Nb": 3.14, "O": 68.55, "Si": 3.46, "Ta": 8.18, "Te": 16.67}, "method": "One cell of this glass, which learned potentials quenched from the melt and DFT then relaxed. One cell's values scatter about the glass's. Springs kept the hot anions from pairing. So fast a quench leaves more disorder than a real glass has, and the composition may really crystallise or unmix. VASP then calculated the cells in r²SCAN+rVV10 at one k-point, without spin. A cell counts as relaxed if no force is over 0.15 eV/Å. A learned potential proposes how the ions follow a strain or a field, and directions in which it slides are pinned. That can leave one cell's modulus a fifth too high. The moduli are Voigt's averages, an upper bound. Neighbours are counted within 1.32 times the cation's usual distance to its three nearest anions, and their means are over the cations. The mean bond length averages each kind of bond's median. The formation energy is from the elements' crystals and molecules, whose runs had their own cutoff and k-meshes, with no correction. The electrons' responses are plain r²SCAN's. The spectrum is of independent electrons on a finer mesh, with the empty bands raised by HSE06's shift. Tauc's line is fitted where α is 30,000 to 200,000 per cm, and no gap is given where it ends well below the cells' lowest transitions. The index is at 633 nm, from ε∞ in a finite field, with that spectrum's dispersion.", "check_against_measurements": {"summary": "Against measurements on dense films and bulk glasses of oxides and oxynitrides, this method's mean error, and its root-mean-square error in a change, were: density 1% low and 5% (45 cases); Young's modulus 18% low and 21% (29 cases); index 1% high and 3% (34 cases); dielectric constant κ 3% low and 37% (76 cases); Tauc gap 13% low and 23% (31 cases, and 1 with no value). Over amorphous materials of all sorts, they were 1% high and 2% for 50 bond lengths, and 1% high and 13% for 53 coordination numbers. No formation energy or thermal conductivity was compared.", "properties": {"density": {"bar": "met", "least_change_taken_as_resolved": "12%"}, "Young's modulus": {"bar": "missed, with an error in a change of 21% (23% among films), against a bar of 11% and 64% for predicting no change", "least_change_taken_as_resolved": "26%"}, "refractive index": {"bar": "missed, with an error in a change of 4.1% among films, against a bar of 3.5% and 19% for predicting no change", "least_change_taken_as_resolved": "7%"}, "dielectric constant κ": {"bar": "missed, with an error in a change of 37% (45% among films), against a bar of 15% and 90% for predicting no change", "least_change_taken_as_resolved": "57%"}, "Tauc gap": {"bar": "missed, with an error in a change of 23%, against a bar of 9% and 39% for predicting no change", "least_change_taken_as_resolved": "26%"}, "mean bond length": {"bar": "missed, with an error in a change of 2.7% among films, against a bar of 2% and 22% for predicting no change", "least_change_taken_as_resolved": "4%"}, "mean coordination number": {"bar": "missed, with an error in a change of 13% (15% among films), against a bar of 10% and 69% for predicting no change", "least_change_taken_as_resolved": "17%"}}}, "atoms_in_the_cell": {"Nb": 2, "O": 67, "Si": 4, "Ta": 8, "Te": 17}, "density_g_per_cm3": 5.59, "youngs_modulus_gpa": 60.496, "mean_coordination": 4.484, "mean_bond_length_angstrom": 1.914, "formation_energy_ev_per_atom": -1.991, "bulk_modulus_gpa": 35.284, "shear_modulus_gpa": 24.911, "failures": [], "structure_from_the_learned_potential": {"cubic_cell_side_angstrom": 11.248, "positions_angstrom": {"Nb": [[9.219, 5.547, 10.905], [2.016, 5.783, 8.486]], "O": [[1.731, 0.336, 8.681], [9.844, 5.519, 4.858], [4.333, 1.093, 4.895], [6.865, 7.419, 9.0], [0.619, 5.163, 7.7], [9.893, 7.376, 11.074], [2.164, 7.428, 7.445], [5.502, 9.831, 10.131], [9.649, 9.256, 1.962], [4.647, 4.93, 11.179], [7.609, 8.66, 3.927], [5.082, 8.237, 4.362], [0.658, 0.49, 1.811], [5.746, 7.653, 0.578], [1.316, 9.092, 5.656], [3.887, 3.671, 2.067], [8.983, 5.767, 8.963], [1.288, 3.082, 0.851], [3.975, 9.718, 1.124], [5.942, 2.449, 0.326], [0.628, 6.728, 3.377], [2.777, 6.527, 4.885], [1.552, 0.455, 5.766], [5.279, 7.734, 6.771], [1.551, 5.738, 1.122], [10.756, 2.194, 8.535], [5.726, 3.042, 3.67], [3.937, 10.052, 7.921], [6.055, 10.562, 5.262], [6.253, 4.99, 8.976], [10.182, 8.129, 4.563], [8.636, 10.038, 5.817], [10.651, 8.337, 7.492], [7.596, 5.215, 3.887], [4.356, 7.278, 9.486], [7.844, 3.564, 2.094], [2.108, 10.341, 3.544], [1.407, 9.071, 1.011], [2.311, 2.866, 4.219], [2.273, 0.45, 11.235], [0.067, 4.051, 3.338], [2.382, 2.544, 7.506], [10.001, 2.223, 1.359], [3.642, 0.92, 2.219], [7.038, 1.852, 5.527], [8.354, 0.656, 7.684], [4.387, 2.739, 9.245], [2.19, 4.536, 10.096], [7.966, 7.592, 6.519], [8.523, 3.486, 10.696], [8.899, 0.998, 10.246], [3.53, 4.862, 7.764], [6.712, 9.659, 7.55], [9.301, 2.695, 4.068], [9.592, 5.438, 1.668], [4.928, 2.847, 6.7], [7.946, 9.416, 11.021], [2.59, 9.394, 9.941], [10.919, 4.634, 10.721], [10.806, 11.006, 7.303], [5.046, 5.562, 4.265], [7.432, 5.839, 0.069], [3.522, 6.915, 2.585], [10.844, 10.686, 4.308], [0.082, 2.638, 5.911], [1.352, 7.148, 9.973], [8.383, 0.122, 3.566]], "Si": [[4.175, 6.951, 4.163], [3.845, 3.282, 7.802], [1.151, 4.561, 0.071], [1.112, 10.465, 4.806]], "Ta": [[6.562, 8.79, 5.599], [5.274, 8.718, 8.356], [2.409, 10.665, 1.694], [3.947, 2.281, 3.424], [9.245, 9.547, 3.79], [5.77, 6.175, 10.325], [9.282, 4.528, 3.239], [0.866, 1.447, 7.315]], "Te": [[8.046, 2.165, 0.783], [1.178, 9.026, 7.594], [8.853, 2.189, 8.799], [0.239, 1.555, 0.312], [5.97, 9.481, 0.685], [5.515, 0.92, 6.338], [2.57, 7.9, 11.205], [7.533, 6.075, 7.697], [6.054, 4.728, 2.841], [9.753, 9.207, 0.076], [8.757, 1.158, 5.108], [9.157, 10.018, 7.652], [4.197, 3.066, 11.23], [2.155, 5.584, 3.051], [0.445, 2.361, 4.059], [3.348, 11.125, 9.574], [11.239, 6.737, 5.219]]}}, "structure_relaxed_by_dft": {"cubic_cell_side_angstrom": 11.4, "positions_angstrom": {"Nb": [[9.301, 5.624, 11.104], [2.006, 5.809, 8.625]], "O": [[1.761, 0.288, 8.764], [9.937, 5.638, 4.835], [4.421, 1.138, 4.896], [6.948, 7.563, 9.127], [0.603, 5.124, 7.913], [9.959, 7.468, 0.014], [2.054, 7.436, 7.501], [5.57, 9.991, 10.272], [9.712, 9.44, 2.021], [4.721, 5.035, 11.282], [7.728, 8.801, 4.06], [5.195, 8.255, 4.456], [0.724, 0.587, 1.834], [5.799, 7.815, 0.564], [1.358, 9.194, 5.687], [3.935, 3.739, 2.099], [9.089, 5.963, 9.185], [1.248, 3.179, 0.878], [4.018, 9.893, 1.106], [6.021, 2.582, 0.295], [0.671, 6.799, 3.405], [2.842, 6.567, 4.901], [1.584, 0.411, 5.812], [5.302, 7.893, 6.896], [1.603, 5.829, 1.154], [10.997, 2.156, 8.589], [5.777, 3.055, 3.7], [3.973, 10.169, 8.064], [6.124, 10.686, 5.319], [6.344, 5.167, 9.088], [10.34, 8.232, 4.58], [8.797, 10.176, 5.927], [10.803, 8.504, 7.525], [7.688, 5.144, 3.98], [4.439, 7.435, 9.638], [7.956, 3.497, 2.179], [2.092, 10.482, 3.534], [1.438, 9.214, 1.004], [2.335, 2.897, 4.236], [2.291, 0.407, 11.347], [0.033, 4.072, 3.452], [2.478, 2.501, 7.595], [10.115, 2.236, 1.388], [3.636, 0.958, 2.22], [7.13, 1.826, 5.585], [8.559, 0.676, 7.804], [4.451, 2.837, 9.372], [2.193, 4.624, 10.27], [7.988, 7.719, 6.64], [8.645, 3.632, 10.922], [9.163, 1.104, 10.38], [3.513, 4.878, 7.885], [6.763, 9.819, 7.63], [9.431, 2.691, 4.181], [9.661, 5.406, 1.718], [4.997, 2.854, 6.799], [8.018, 9.53, 11.227], [2.587, 9.507, 10.047], [11.064, 4.812, 10.914], [11.006, 11.133, 7.37], [5.139, 5.6, 4.288], [7.496, 5.972, 0.084], [3.594, 6.961, 2.617], [10.995, 10.789, 4.376], [0.157, 2.636, 5.985], [1.388, 7.24, 10.098], [8.511, 0.114, 3.658]], "Si": [[4.257, 6.994, 4.204], [3.909, 3.305, 7.895], [1.149, 4.665, 0.1], [1.132, 10.579, 4.832]], "Ta": [[6.624, 8.904, 5.716], [5.358, 8.882, 8.482], [2.435, 10.824, 1.677], [3.97, 2.327, 3.41], [9.359, 9.69, 3.876], [5.845, 6.336, 10.491], [9.395, 4.505, 3.298], [0.954, 1.421, 7.374]], "Te": [[8.163, 2.26, 0.748], [1.224, 9.1, 7.612], [9.11, 2.165, 8.861], [0.228, 1.637, 0.361], [6.008, 9.643, 0.667], [5.573, 0.924, 6.342], [2.572, 8.041, 11.315], [7.654, 6.196, 7.888], [6.154, 4.734, 2.915], [9.817, 9.305, 0.144], [8.864, 1.168, 5.182], [9.405, 10.141, 7.718], [4.286, 3.171, 11.324], [2.214, 5.668, 3.072], [0.478, 2.385, 4.134], [3.341, 11.24, 9.698], [11.35, 6.81, 5.192]]}}, "run_times": ["melt and quench on the learned potential PET-MAD-S 1.6 (with VASP's single points, to correct its pressure), 6 runs (98 to 102 atoms): 7,833 to 10,897 s each on 4 vCPUs (AMD EPYC).", "r²SCAN+rVV10 relaxation in VASP, 6 runs (98 to 102 atoms): 299 to 1,505 s each on 16 vCPUs (AMD EPYC, Intel Xeon).", "r²SCAN response to a field in VASP, 4 runs (98 to 102 atoms): 2,024 to 2,932 s each on 16 vCPUs (AMD EPYC).", "r²SCAN+rVV10 force constants in VASP, 4 runs (98 to 102 atoms): 632 to 853 s each on 16 vCPUs (AMD EPYC).", "r²SCAN+rVV10 elastic constants in VASP, 6 runs (98 to 102 atoms): 853 to 1,221 s each on 16 vCPUs (AMD EPYC, Intel Xeon).", "HSE06 levels in VASP, 4 runs (98 to 102 atoms): 233 to 356 s each on 16 vCPUs (AMD EPYC).", "r²SCAN optical spectrum in VASP, 4 runs (98 to 102 atoms): 849 to 983 s each on 16 vCPUs (AMD EPYC)."]}